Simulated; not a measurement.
{"series": "Ions by the loss of X from SiCl2X, in the gas", "what_changes": "the ligand X", "about": "These values are gathered from the members' own records, and the series may have further members that aren't given here. A pair of members is compared in the methods that have both. The methods disagree on it if two put it in opposite orders, each by more than any stated margin, and it's otherwise too close to tell if one is within that margin. Signs are counted likewise. A percentage is null where the mean size is within the margin. Agreement between methods doesn't show that they're right.", "quantities": [{"quantity": "the threshold at 0 K of dissociative attachment, with the electron on what is lost, in eV", "methods_and_checks": ["A threshold is the least energy that an electron has to bring for the parts at rest, with no barrier or resonance calculated, and a negative one means that the step gives out energy. Single points in PySCF, in a triple-zeta basis with diffuse functions (quadruple zeta for CCSD(T)), on ωB97X-D3(BJ) structures, with a shared spin–orbit shift and, unless the value is vertical, zero-point energy. A member may never have been made. Each ion has the lowest form that any start reached. Other isomers weren't searched for, and may lie lower. Thresholds of attachment aren't checked against measurements."], "members": [{"member": "e⁻ + SiCpCl2 → SiCl2 + Cp⁻ (X = Cp)", "ωB97M-V": -0.68, "PBE0-D3(BJ)": -0.32, "r²SCAN-D4": -0.29, "B2GP-PLYP-D3(BJ)": -0.46, "CCSD(T)": -0.51}, {"member": "e⁻ + SiHCl2 → SiCl2 + H⁻ (X = H)", "ωB97M-V": 1.08, "PBE0-D3(BJ)": 1.48, "r²SCAN-D4": 1.53, "B2GP-PLYP-D3(BJ)": 1.48, "CCSD(T)": 1.26}, {"member": "e⁻ + SiMeCl2 → SiCl2 + CH3⁻ (X = Me)", "ωB97M-V": 1.85, "PBE0-D3(BJ)": 2.24, "r²SCAN-D4": 2.26, "B2GP-PLYP-D3(BJ)": 2.08, "CCSD(T)": 1.94}, {"member": "e⁻ + SiEtCl2 → SiCl2 + C2H5⁻ (X = Et)", "ωB97M-V": 2.0, "PBE0-D3(BJ)": 2.39, "r²SCAN-D4": 2.39, "B2GP-PLYP-D3(BJ)": 2.25, "CCSD(T)": 2.1}, {"member": "e⁻ + Si(nPr)Cl2 → SiCl2 + nPr⁻ (X = nPr, propyl)", "ωB97M-V": 1.85, "PBE0-D3(BJ)": 2.21, "r²SCAN-D4": 2.2, "B2GP-PLYP-D3(BJ)": 2.07, "CCSD(T)": 1.93}, {"member": "e⁻ + Si(iPr)Cl2 → SiCl2 + iPr⁻ (X = iPr, isopropyl)", "ωB97M-V": 1.9, "PBE0-D3(BJ)": 2.25, "r²SCAN-D4": 2.22, "B2GP-PLYP-D3(BJ)": 2.13, "CCSD(T)": 1.99}, {"member": "e⁻ + Si(nBu)Cl2 → SiCl2 + nBu⁻ (X = nBu, butyl)", "ωB97M-V": 1.82, "PBE0-D3(BJ)": 2.21, "r²SCAN-D4": 2.19, "B2GP-PLYP-D3(BJ)": 2.07, "CCSD(T)": 1.9}, {"member": "e⁻ + Si(iBu)Cl2 → SiCl2 + iBu⁻ (X = iBu, isobutyl)", "ωB97M-V": 1.75, "PBE0-D3(BJ)": 2.14, "r²SCAN-D4": 2.11, "B2GP-PLYP-D3(BJ)": 1.99, "CCSD(T)": 1.83}, {"member": "e⁻ + Si(tBu)Cl2 → SiCl2 + tBu⁻ (X = tBu, tert-butyl)", "ωB97M-V": 1.69, "PBE0-D3(BJ)": 1.99, "r²SCAN-D4": 1.93, "B2GP-PLYP-D3(BJ)": 1.88, "CCSD(T)": 1.74}, {"member": "e⁻ + Si(CF3)Cl2 → SiCl2 + CF3⁻ (X = CF3, trifluoromethyl)", "ωB97M-V": -0.22, "PBE0-D3(BJ)": 0.24, "r²SCAN-D4": 0.31, "B2GP-PLYP-D3(BJ)": 0.03, "CCSD(T)": -0.07}, {"member": "e⁻ + Si(vinyl)Cl2 → SiCl2 + C2H3⁻ (X = vinyl, vinyl)", "ωB97M-V": 1.53, "PBE0-D3(BJ)": 1.98, "r²SCAN-D4": 2.01, "B2GP-PLYP-D3(BJ)": 1.83, "CCSD(T)": 1.68}, {"member": "e⁻ + SiPhCl2 → SiCl2 + Ph⁻ (X = Ph)", "ωB97M-V": 1.21, "PBE0-D3(BJ)": 1.67, "r²SCAN-D4": 1.69, "B2GP-PLYP-D3(BJ)": 1.52, "CCSD(T)": 1.36}, {"member": "e⁻ + Si(SiH3)Cl2 → SiCl2 + SiH3⁻ (X = SiH3, silyl)", "ωB97M-V": -0.04, "PBE0-D3(BJ)": 0.38, "r²SCAN-D4": 0.41, "B2GP-PLYP-D3(BJ)": 0.34, "CCSD(T)": 0.12}, {"member": "e⁻ + Si(SiMe3)Cl2 → SiCl2 + SiMe3⁻ (X = SiMe3, trimethylsilyl)", "ωB97M-V": 0.77, "PBE0-D3(BJ)": 1.23, "r²SCAN-D4": 1.24, "B2GP-PLYP-D3(BJ)": 1.08, "CCSD(T)": 0.85}, {"member": "e⁻ + Si(SiCl3)Cl2 → SiCl2 + SiCl3⁻ (X = SiCl3, trichlorosilyl)", "ωB97M-V": -1.61, "PBE0-D3(BJ)": -1.11, "r²SCAN-D4": -1.03, "B2GP-PLYP-D3(BJ)": -1.24, "CCSD(T)": -1.38}, {"member": "e⁻ + SiFCl2 → SiCl2 + F⁻ (X = F)", "ωB97M-V": 1.13, "PBE0-D3(BJ)": 1.41, "r²SCAN-D4": 1.6, "B2GP-PLYP-D3(BJ)": 1.29, "CCSD(T)": 1.28}, {"member": "e⁻ + SiCl3 → SiCl2 + Cl⁻ (X = Cl)", "ωB97M-V": -0.88, "PBE0-D3(BJ)": -0.53, "r²SCAN-D4": -0.43, "B2GP-PLYP-D3(BJ)": -0.67, "CCSD(T)": -0.75}, {"member": "e⁻ + SiCl2Br → SiCl2 + Br⁻ (X = Br)", "ωB97M-V": -1.29, "PBE0-D3(BJ)": -0.93, "r²SCAN-D4": -0.85, "B2GP-PLYP-D3(BJ)": -1.07, "CCSD(T)": -1.2}, {"member": "e⁻ + SiCl2I → SiCl2 + I⁻ (X = I)", "ωB97M-V": -1.75, "PBE0-D3(BJ)": -1.35, "r²SCAN-D4": -1.3, "B2GP-PLYP-D3(BJ)": -1.46, "CCSD(T)": -1.64}, {"member": "e⁻ + SiCl2(NCO) → SiCl2 + NCO⁻ (X = NCO, isocyanato)", "ωB97M-V": -0.5, "PBE0-D3(BJ)": -0.11, "r²SCAN-D4": 0.01, "B2GP-PLYP-D3(BJ)": -0.28, "CCSD(T)": -0.45}, {"member": "e⁻ + SiCl2(NH2) → SiCl2 + NH2⁻ (X = NH2, amido)", "ωB97M-V": 1.94, "PBE0-D3(BJ)": 2.29, "r²SCAN-D4": 2.36, "B2GP-PLYP-D3(BJ)": 2.13, "CCSD(T)": 1.99}, {"member": "e⁻ + SiCl2(NHtBu) → SiCl2 + NHtBu⁻ (X = NHtBu, tert-butylamido)", "ωB97M-V": 1.68, "PBE0-D3(BJ)": 2.03, "r²SCAN-D4": 2.01, "B2GP-PLYP-D3(BJ)": 1.9, "CCSD(T)": 1.74}, {"member": "e⁻ + SiCl2(NMe2) → SiCl2 + NMe2⁻ (X = NMe2, dimethylamido)", "ωB97M-V": 1.64, "PBE0-D3(BJ)": 1.92, "r²SCAN-D4": 1.93, "B2GP-PLYP-D3(BJ)": 1.87, "CCSD(T)": 1.77}, {"member": "e⁻ + SiCl2(NEtMe) → SiCl2 + NEtMe⁻ (X = NEtMe, ethylmethylamido)", "ωB97M-V": 1.53, "PBE0-D3(BJ)": 1.81, "r²SCAN-D4": 1.81, "B2GP-PLYP-D3(BJ)": 1.75, "CCSD(T)": 1.65}, {"member": "e⁻ + SiCl2(NEt2) → SiCl2 + NEt2⁻ (X = NEt2, diethylamido)", "ωB97M-V": 1.43, "PBE0-D3(BJ)": 1.72, "r²SCAN-D4": 1.7, "B2GP-PLYP-D3(BJ)": 1.66, "CCSD(T)": 1.55}, {"member": "e⁻ + SiCl2(NiPr2) → SiCl2 + NiPr2⁻ (X = NiPr2, diisopropylamido)", "ωB97M-V": 1.3, "PBE0-D3(BJ)": 1.62, "r²SCAN-D4": 1.57, "B2GP-PLYP-D3(BJ)": 1.53}, {"member": "e⁻ + SiCl2(OH) → SiCl2 + OH⁻ (X = OH, hydroxo)", "ωB97M-V": 1.69, "PBE0-D3(BJ)": 2.01, "r²SCAN-D4": 2.13, "B2GP-PLYP-D3(BJ)": 1.84, "CCSD(T)": 1.77}, {"member": "e⁻ + SiCl2(OMe) → SiCl2 + OCH3⁻ (X = OMe, methoxo)", "ωB97M-V": 1.38, "PBE0-D3(BJ)": 1.62, "r²SCAN-D4": 1.73, "B2GP-PLYP-D3(BJ)": 1.6, "CCSD(T)": 1.52}, {"member": "e⁻ + SiCl2(OEt) → SiCl2 + OEt⁻ (X = OEt, ethoxo)", "ωB97M-V": 1.29, "PBE0-D3(BJ)": 1.53, "r²SCAN-D4": 1.61, "B2GP-PLYP-D3(BJ)": 1.5, "CCSD(T)": 1.41}, {"member": "e⁻ + SiCl2(OiPr) → SiCl2 + OiPr⁻ (X = OiPr, isopropoxo)", "ωB97M-V": 1.22, "PBE0-D3(BJ)": 1.49, "r²SCAN-D4": 1.55, "B2GP-PLYP-D3(BJ)": 1.44, "CCSD(T)": 1.34}, {"member": "e⁻ + SiCl2(OtBu) → SiCl2 + OtBu⁻ (X = OtBu, tert-butoxo)", "ωB97M-V": 1.18, "PBE0-D3(BJ)": 1.46, "r²SCAN-D4": 1.51, "B2GP-PLYP-D3(BJ)": 1.41, "CCSD(T)": 1.28}, {"member": "e⁻ + SiCl2(OSiH3) → SiCl2 + SiH3O⁻ (X = OSiH3, siloxo)", "ωB97M-V": 0.44, "PBE0-D3(BJ)": 0.73, "r²SCAN-D4": 0.81, "B2GP-PLYP-D3(BJ)": 0.71, "CCSD(T)": 0.58}, {"member": "e⁻ + SiCl2(OSiMe3) → SiCl2 + OSiMe3⁻ (X = OSiMe3, trimethylsiloxo)", "ωB97M-V": 0.82, "PBE0-D3(BJ)": 1.16, "r²SCAN-D4": 1.21, "B2GP-PLYP-D3(BJ)": 1.06, "CCSD(T)": 0.89}, {"member": "e⁻ + SiCl2(SH) → SiCl2 + SH⁻ (X = SH, sulfanyl)", "ωB97M-V": -0.4, "PBE0-D3(BJ)": 0.0, "r²SCAN-D4": 0.06, "B2GP-PLYP-D3(BJ)": -0.15, "CCSD(T)": -0.29}, {"member": "e⁻ + SiCl2(SMe) → SiCl2 + SMe⁻ (X = SMe, methanethiolato)", "ωB97M-V": -0.04, "PBE0-D3(BJ)": 0.38, "r²SCAN-D4": 0.44, "B2GP-PLYP-D3(BJ)": 0.23, "CCSD(T)": 0.08}], "agreement": {"margin": 0.05, "all methods": {"on_each_member's_sign": {"agree": 30, "disagree": 2, "too_close_to_tell": 3}, "on_each_pair's_order": {"agree": 549, "disagree": 8, "too_close_to_tell": 38}}, "PBE0-D3(BJ) against ωB97M-V": {"on_each_member's_sign": {"agree": 31, "disagree": 1, "too_close_to_tell": 3}, "on_each_pair's_order": {"agree": 558, "disagree": 2, "too_close_to_tell": 35}, "mean_difference": 0.358, "mean_absolute_difference_as_percent_of_the_mean_size": 28.8, "mean_absolute_difference_in_changes_between_members_as_percent_of_their_mean_size": 6.4}, "r²SCAN-D4 against ωB97M-V": {"on_each_member's_sign": {"agree": 30, "disagree": 2, "too_close_to_tell": 3}, "on_each_pair's_order": {"agree": 555, "disagree": 4, "too_close_to_tell": 36}, "mean_difference": 0.398, "mean_absolute_difference_as_percent_of_the_mean_size": 32.0, "mean_absolute_difference_in_changes_between_members_as_percent_of_their_mean_size": 7.9}, "B2GP-PLYP-D3(BJ) against ωB97M-V": {"on_each_member's_sign": {"agree": 32, "disagree": 0, "too_close_to_tell": 3}, "on_each_pair's_order": {"agree": 562, "disagree": 1, "too_close_to_tell": 32}, "mean_difference": 0.247, "mean_absolute_difference_as_percent_of_the_mean_size": 19.8, "mean_absolute_difference_in_changes_between_members_as_percent_of_their_mean_size": 4.8}, "CCSD(T) against ωB97M-V": {"on_each_member's_sign": {"agree": 32, "disagree": 0, "too_close_to_tell": 2}, "on_each_pair's_order": {"agree": 537, "disagree": 0, "too_close_to_tell": 24}, "mean_difference": 0.113, "mean_absolute_difference_as_percent_of_the_mean_size": 9.1, "mean_absolute_difference_in_changes_between_members_as_percent_of_their_mean_size": 3.8}}}, {"quantity": "the threshold at 0 K of dissociative ionisation, in eV", "methods_and_checks": ["A threshold is the least energy that an electron has to bring for the parts at rest, with no barrier or resonance calculated, and a negative one means that the step gives out energy. Single points in PySCF, in a triple-zeta basis with diffuse functions (quadruple zeta for CCSD(T)), on ωB97X-D3(BJ) structures, with a shared spin–orbit shift and, unless the value is vertical, zero-point energy. A member may never have been made. Each ion has the lowest form that any start reached. Other isomers weren't searched for, and may lie lower. The check that follows covers only the members that are marked as within it. On 16 measured thresholds of dissociative ionisation (of halomethanes, three hydrides and three carbonyls), ωB97M-V is off by a mean of 0.25 eV (2.1%), which passes the limit of 3% that was set beforehand, as do its trends."], "members": [{"member": "e⁻ + SiCpCl2 → SiCl2⁺ + Cp + 2 e⁻ (X = Cp)", "ωB97M-V": 10.73, "PBE0-D3(BJ)": 10.87, "r²SCAN-D4": 10.73, "B2GP-PLYP-D3(BJ)": 10.87, "CCSD(T)": 10.92}, {"member": "e⁻ + SiHCl2 → SiCl2⁺ + H + 2 e⁻ (X = H)", "ωB97M-V": 11.47, "PBE0-D3(BJ)": 11.52, "r²SCAN-D4": 11.54, "B2GP-PLYP-D3(BJ)": 11.49, "CCSD(T)": 11.61}, {"member": "e⁻ + SiMeCl2 → SiCl2⁺ + CH3 + 2 e⁻ (X = Me)", "ωB97M-V": 11.53, "PBE0-D3(BJ)": 11.62, "r²SCAN-D4": 11.46, "B2GP-PLYP-D3(BJ)": 11.53, "CCSD(T)": 11.62}, {"member": "e⁻ + SiEtCl2 → SiCl2⁺ + C2H5 + 2 e⁻ (X = Et)", "ωB97M-V": 11.38, "PBE0-D3(BJ)": 11.46, "r²SCAN-D4": 11.28, "B2GP-PLYP-D3(BJ)": 11.41, "CCSD(T)": 11.5}, {"member": "e⁻ + Si(nPr)Cl2 → SiCl2⁺ + nPr + 2 e⁻ (X = nPr, propyl)", "ωB97M-V": 11.4, "PBE0-D3(BJ)": 11.49, "r²SCAN-D4": 11.32, "B2GP-PLYP-D3(BJ)": 11.44, "CCSD(T)": 11.53}, {"member": "e⁻ + Si(iPr)Cl2 → SiCl2⁺ + iPr + 2 e⁻ (X = iPr, isopropyl)", "ωB97M-V": 11.24, "PBE0-D3(BJ)": 11.3, "r²SCAN-D4": 11.12, "B2GP-PLYP-D3(BJ)": 11.28, "CCSD(T)": 11.39}, {"member": "e⁻ + Si(nBu)Cl2 → SiCl2⁺ + nBu + 2 e⁻ (X = nBu, butyl)", "ωB97M-V": 11.42, "PBE0-D3(BJ)": 11.51, "r²SCAN-D4": 11.33, "B2GP-PLYP-D3(BJ)": 11.45, "CCSD(T)": 11.54}, {"member": "e⁻ + Si(iBu)Cl2 → SiCl2⁺ + iBu + 2 e⁻ (X = iBu, isobutyl)", "ωB97M-V": 11.44, "PBE0-D3(BJ)": 11.53, "r²SCAN-D4": 11.35, "B2GP-PLYP-D3(BJ)": 11.48, "CCSD(T)": 11.56}, {"member": "e⁻ + Si(tBu)Cl2 → SiCl2⁺ + tBu + 2 e⁻ (X = tBu, tert-butyl)", "ωB97M-V": 11.17, "PBE0-D3(BJ)": 11.2, "r²SCAN-D4": 11.02, "B2GP-PLYP-D3(BJ)": 11.24, "CCSD(T)": 11.35}, {"member": "e⁻ + Si(CF3)Cl2 → SiCl2⁺ + CF3 + 2 e⁻ (X = CF3, trifluoromethyl)", "ωB97M-V": 11.24, "PBE0-D3(BJ)": 11.2, "r²SCAN-D4": 11.14, "B2GP-PLYP-D3(BJ)": 11.19, "CCSD(T)": 11.32}, {"member": "e⁻ + Si(vinyl)Cl2 → SiCl2⁺ + C2H3 + 2 e⁻ (X = vinyl, vinyl)", "ωB97M-V": 11.86, "PBE0-D3(BJ)": 11.96, "r²SCAN-D4": 11.8, "B2GP-PLYP-D3(BJ)": 11.93, "CCSD(T)": 11.97}, {"member": "e⁻ + SiPhCl2 → SiCl2⁺ + Ph + 2 e⁻ (X = Ph)", "ωB97M-V": 11.96, "PBE0-D3(BJ)": 12.04, "r²SCAN-D4": 11.88, "B2GP-PLYP-D3(BJ)": 12.08, "CCSD(T)": 12.11}, {"member": "e⁻ + Si(SiH3)Cl2 → SiCl2⁺ + SiH3 + 2 e⁻ (X = SiH3, silyl)", "ωB97M-V": 11.03, "PBE0-D3(BJ)": 11.15, "r²SCAN-D4": 11.01, "B2GP-PLYP-D3(BJ)": 11.08, "CCSD(T)": 11.12}, {"member": "e⁻ + Si(SiMe3)Cl2 → SiCl2⁺ + SiMe3 + 2 e⁻ (X = SiMe3, trimethylsilyl)", "ωB97M-V": 11.32, "PBE0-D3(BJ)": 11.4, "r²SCAN-D4": 11.25, "B2GP-PLYP-D3(BJ)": 11.35, "CCSD(T)": 11.39}, {"member": "e⁻ + Si(SiCl3)Cl2 → SiCl2⁺ + SiCl3 + 2 e⁻ (X = SiCl3, trichlorosilyl)", "ωB97M-V": 11.04, "PBE0-D3(BJ)": 11.15, "r²SCAN-D4": 10.99, "B2GP-PLYP-D3(BJ)": 11.11, "CCSD(T)": 11.16}, {"member": "e⁻ + SiFCl2 → SiCl2⁺ + F + 2 e⁻ (X = F)", "ωB97M-V": 14.09, "PBE0-D3(BJ)": 14.09, "r²SCAN-D4": 14.22, "B2GP-PLYP-D3(BJ)": 14.14, "CCSD(T)": 14.25}, {"member": "e⁻ + SiCl3 → SiCl2⁺ + Cl + 2 e⁻ (X = Cl)", "ωB97M-V": 12.33, "PBE0-D3(BJ)": 12.45, "r²SCAN-D4": 12.47, "B2GP-PLYP-D3(BJ)": 12.33, "CCSD(T)": 12.4}, {"member": "e⁻ + SiCl2Br → SiCl2⁺ + Br + 2 e⁻ (X = Br)", "ωB97M-V": 11.56, "PBE0-D3(BJ)": 11.79, "r²SCAN-D4": 11.81, "B2GP-PLYP-D3(BJ)": 11.67, "CCSD(T)": 11.69}, {"member": "e⁻ + SiCl2I → SiCl2⁺ + I + 2 e⁻ (X = I)", "ωB97M-V": 10.8, "PBE0-D3(BJ)": 11.08, "r²SCAN-D4": 11.03, "B2GP-PLYP-D3(BJ)": 10.95, "CCSD(T)": 10.92}, {"member": "e⁻ + SiCl2(NCO) → SiCl2⁺ + NCO + 2 e⁻ (X = NCO, isocyanato)", "ωB97M-V": 12.61, "PBE0-D3(BJ)": 12.76, "r²SCAN-D4": 12.69, "B2GP-PLYP-D3(BJ)": 12.81, "CCSD(T)": 12.76}, {"member": "e⁻ + SiCl2(NH2) → SiCl2⁺ + NH2 + 2 e⁻ (X = NH2, amido)", "ωB97M-V": 12.24, "PBE0-D3(BJ)": 12.29, "r²SCAN-D4": 12.22, "B2GP-PLYP-D3(BJ)": 12.27, "CCSD(T)": 12.34}, {"member": "e⁻ + SiCl2(NHtBu) → SiCl2⁺ + NHtBu + 2 e⁻ (X = NHtBu, tert-butylamido)", "ωB97M-V": 12.04, "PBE0-D3(BJ)": 12.09, "r²SCAN-D4": 11.97, "B2GP-PLYP-D3(BJ)": 12.12, "CCSD(T)": 12.18}, {"member": "e⁻ + SiCl2(NMe2) → SiCl2⁺ + NMe2 + 2 e⁻ (X = NMe2, dimethylamido)", "ωB97M-V": 11.74, "PBE0-D3(BJ)": 11.78, "r²SCAN-D4": 11.66, "B2GP-PLYP-D3(BJ)": 11.84, "CCSD(T)": 11.91}, {"member": "e⁻ + SiCl2(NEtMe) → SiCl2⁺ + NEtMe + 2 e⁻ (X = NEtMe, ethylmethylamido)", "ωB97M-V": 11.72, "PBE0-D3(BJ)": 11.76, "r²SCAN-D4": 11.64, "B2GP-PLYP-D3(BJ)": 11.82, "CCSD(T)": 11.9}, {"member": "e⁻ + SiCl2(NEt2) → SiCl2⁺ + NEt2 + 2 e⁻ (X = NEt2, diethylamido)", "ωB97M-V": 11.72, "PBE0-D3(BJ)": 11.76, "r²SCAN-D4": 11.63, "B2GP-PLYP-D3(BJ)": 11.83, "CCSD(T)": 11.91}, {"member": "e⁻ + SiCl2(NiPr2) → SiCl2⁺ + NiPr2 + 2 e⁻ (X = NiPr2, diisopropylamido)", "ωB97M-V": 11.67, "PBE0-D3(BJ)": 11.71, "r²SCAN-D4": 11.55, "B2GP-PLYP-D3(BJ)": 11.77}, {"member": "e⁻ + SiCl2(OH) → SiCl2⁺ + OH + 2 e⁻ (X = OH, hydroxo)", "ωB97M-V": 13.02, "PBE0-D3(BJ)": 13.05, "r²SCAN-D4": 13.07, "B2GP-PLYP-D3(BJ)": 13.08, "CCSD(T)": 13.17}, {"member": "e⁻ + SiCl2(OMe) → SiCl2⁺ + OCH3 + 2 e⁻ (X = OMe, methoxo)", "ωB97M-V": 12.47, "PBE0-D3(BJ)": 12.46, "r²SCAN-D4": 12.44, "B2GP-PLYP-D3(BJ)": 12.6, "CCSD(T)": 12.69}, {"member": "e⁻ + SiCl2(OEt) → SiCl2⁺ + OEt + 2 e⁻ (X = OEt, ethoxo)", "note": "OEt keeps 1 imaginary mode, of up to 64i cm⁻¹, which pushing the atoms that way didn't remove.", "ωB97M-V": 12.46, "PBE0-D3(BJ)": 12.45, "r²SCAN-D4": 12.43, "B2GP-PLYP-D3(BJ)": 12.61, "CCSD(T)": 12.69}, {"member": "e⁻ + SiCl2(OiPr) → SiCl2⁺ + OiPr + 2 e⁻ (X = OiPr, isopropoxo)", "ωB97M-V": 12.57, "PBE0-D3(BJ)": 12.57, "r²SCAN-D4": 12.55, "B2GP-PLYP-D3(BJ)": 12.72, "CCSD(T)": 12.8}, {"member": "e⁻ + SiCl2(OtBu) → SiCl2⁺ + OtBu + 2 e⁻ (X = OtBu, tert-butoxo)", "ωB97M-V": 12.58, "PBE0-D3(BJ)": 12.59, "r²SCAN-D4": 12.55, "B2GP-PLYP-D3(BJ)": 12.73, "CCSD(T)": 12.8}, {"member": "e⁻ + SiCl2(OSiH3) → SiCl2⁺ + SiH3O + 2 e⁻ (X = OSiH3, siloxo)", "ωB97M-V": 13.23, "PBE0-D3(BJ)": 13.25, "r²SCAN-D4": 13.22, "B2GP-PLYP-D3(BJ)": 13.42, "CCSD(T)": 13.47}, {"member": "e⁻ + SiCl2(OSiMe3) → SiCl2⁺ + OSiMe3 + 2 e⁻ (X = OSiMe3, trimethylsiloxo)", "ωB97M-V": 13.34, "PBE0-D3(BJ)": 13.36, "r²SCAN-D4": 13.3, "B2GP-PLYP-D3(BJ)": 13.52, "CCSD(T)": 13.57}, {"member": "e⁻ + SiCl2(SH) → SiCl2⁺ + SH + 2 e⁻ (X = SH, sulfanyl)", "ωB97M-V": 11.49, "PBE0-D3(BJ)": 11.65, "r²SCAN-D4": 11.6, "B2GP-PLYP-D3(BJ)": 11.53, "CCSD(T)": 11.58}, {"member": "e⁻ + SiCl2(SMe) → SiCl2⁺ + SMe + 2 e⁻ (X = SMe, methanethiolato)", "ωB97M-V": 11.39, "PBE0-D3(BJ)": 11.54, "r²SCAN-D4": 11.47, "B2GP-PLYP-D3(BJ)": 11.45, "CCSD(T)": 11.51}], "agreement": {"margin": 0.05, "all methods": {"on_each_member's_sign": {"agree": 35, "disagree": 0}, "on_each_pair's_order": {"agree": 537, "disagree": 5, "too_close_to_tell": 53}}, "PBE0-D3(BJ) against ωB97M-V": {"on_each_member's_sign": {"agree": 35, "disagree": 0}, "on_each_pair's_order": {"agree": 555, "disagree": 1, "too_close_to_tell": 39}, "mean_difference": 0.0737, "mean_absolute_difference_as_percent_of_the_mean_size": 0.7, "mean_absolute_difference_in_changes_between_members_as_percent_of_their_mean_size": 8.8}, "r²SCAN-D4 against ωB97M-V": {"on_each_member's_sign": {"agree": 35, "disagree": 0}, "on_each_pair's_order": {"agree": 550, "disagree": 5, "too_close_to_tell": 40}, "mean_difference": -0.016, "mean_absolute_difference_as_percent_of_the_mean_size": 0.7, "mean_absolute_difference_in_changes_between_members_as_percent_of_their_mean_size": 12.3}, "B2GP-PLYP-D3(BJ) against ωB97M-V": {"on_each_member's_sign": {"agree": 35, "disagree": 0}, "on_each_pair's_order": {"agree": 562, "disagree": 0, "too_close_to_tell": 33}, "mean_difference": 0.0811, "mean_absolute_difference_as_percent_of_the_mean_size": 0.7, "mean_absolute_difference_in_changes_between_members_as_percent_of_their_mean_size": 8.0}, "CCSD(T) against ωB97M-V": {"on_each_member's_sign": {"agree": 34, "disagree": 0}, "on_each_pair's_order": {"agree": 529, "disagree": 0, "too_close_to_tell": 32}, "mean_difference": 0.147, "mean_absolute_difference_as_percent_of_the_mean_size": 1.2, "mean_absolute_difference_in_changes_between_members_as_percent_of_their_mean_size": 6.6}}}, {"quantity": "the threshold at 0 K of dissociative attachment, with the electron on what remains, in eV", "methods_and_checks": ["A threshold is the least energy that an electron has to bring for the parts at rest, with no barrier or resonance calculated, and a negative one means that the step gives out energy. Single points in PySCF, in a triple-zeta basis with diffuse functions (quadruple zeta for CCSD(T)), on ωB97X-D3(BJ) structures, with a shared spin–orbit shift and, unless the value is vertical, zero-point energy. A member may never have been made. Each ion has the lowest form that any start reached. Other isomers weren't searched for, and may lie lower. Thresholds of attachment aren't checked against measurements."], "members": [{"member": "e⁻ + SiCpCl2 → SiCl2⁻ + Cp (X = Cp)", "ωB97M-V": 0.03, "PBE0-D3(BJ)": 0.11, "r²SCAN-D4": 0.05, "B2GP-PLYP-D3(BJ)": 0.21, "CCSD(T)": 0.14}, {"member": "e⁻ + SiHCl2 → SiCl2⁻ + H (X = H)", "ωB97M-V": 0.77, "PBE0-D3(BJ)": 0.76, "r²SCAN-D4": 0.87, "B2GP-PLYP-D3(BJ)": 0.82, "CCSD(T)": 0.82}, {"member": "e⁻ + SiMeCl2 → SiCl2⁻ + CH3 (X = Me)", "ωB97M-V": 0.83, "PBE0-D3(BJ)": 0.87, "r²SCAN-D4": 0.79, "B2GP-PLYP-D3(BJ)": 0.86, "CCSD(T)": 0.83}, {"member": "e⁻ + SiEtCl2 → SiCl2⁻ + C2H5 (X = Et)", "ωB97M-V": 0.68, "PBE0-D3(BJ)": 0.7, "r²SCAN-D4": 0.61, "B2GP-PLYP-D3(BJ)": 0.74, "CCSD(T)": 0.71}, {"member": "e⁻ + Si(nPr)Cl2 → SiCl2⁻ + nPr (X = nPr, propyl)", "ωB97M-V": 0.7, "PBE0-D3(BJ)": 0.73, "r²SCAN-D4": 0.64, "B2GP-PLYP-D3(BJ)": 0.77, "CCSD(T)": 0.75}, {"member": "e⁻ + Si(iPr)Cl2 → SiCl2⁻ + iPr (X = iPr, isopropyl)", "ωB97M-V": 0.53, "PBE0-D3(BJ)": 0.54, "r²SCAN-D4": 0.45, "B2GP-PLYP-D3(BJ)": 0.62, "CCSD(T)": 0.6}, {"member": "e⁻ + Si(nBu)Cl2 → SiCl2⁻ + nBu (X = nBu, butyl)", "ωB97M-V": 0.72, "PBE0-D3(BJ)": 0.75, "r²SCAN-D4": 0.66, "B2GP-PLYP-D3(BJ)": 0.79, "CCSD(T)": 0.75}, {"member": "e⁻ + Si(iBu)Cl2 → SiCl2⁻ + iBu (X = iBu, isobutyl)", "ωB97M-V": 0.74, "PBE0-D3(BJ)": 0.77, "r²SCAN-D4": 0.68, "B2GP-PLYP-D3(BJ)": 0.81, "CCSD(T)": 0.78}, {"member": "e⁻ + Si(tBu)Cl2 → SiCl2⁻ + tBu (X = tBu, tert-butyl)", "ωB97M-V": 0.47, "PBE0-D3(BJ)": 0.44, "r²SCAN-D4": 0.35, "B2GP-PLYP-D3(BJ)": 0.57, "CCSD(T)": 0.57}, {"member": "e⁻ + Si(CF3)Cl2 → SiCl2⁻ + CF3 (X = CF3, trifluoromethyl)", "ωB97M-V": 0.54, "PBE0-D3(BJ)": 0.44, "r²SCAN-D4": 0.47, "B2GP-PLYP-D3(BJ)": 0.52, "CCSD(T)": 0.53}, {"member": "e⁻ + Si(vinyl)Cl2 → SiCl2⁻ + C2H3 (X = vinyl, vinyl)", "ωB97M-V": 1.16, "PBE0-D3(BJ)": 1.2, "r²SCAN-D4": 1.13, "B2GP-PLYP-D3(BJ)": 1.26, "CCSD(T)": 1.19}, {"member": "e⁻ + SiPhCl2 → SiCl2⁻ + Ph (X = Ph)", "ωB97M-V": 1.26, "PBE0-D3(BJ)": 1.28, "r²SCAN-D4": 1.2, "B2GP-PLYP-D3(BJ)": 1.41, "CCSD(T)": 1.32}, {"member": "e⁻ + Si(SiH3)Cl2 → SiCl2⁻ + SiH3 (X = SiH3, silyl)", "ωB97M-V": 0.33, "PBE0-D3(BJ)": 0.4, "r²SCAN-D4": 0.34, "B2GP-PLYP-D3(BJ)": 0.41, "CCSD(T)": 0.33}, {"member": "e⁻ + Si(SiMe3)Cl2 → SiCl2⁻ + SiMe3 (X = SiMe3, trimethylsilyl)", "ωB97M-V": 0.61, "PBE0-D3(BJ)": 0.64, "r²SCAN-D4": 0.58, "B2GP-PLYP-D3(BJ)": 0.68, "CCSD(T)": 0.6}, {"member": "e⁻ + Si(SiCl3)Cl2 → SiCl2⁻ + SiCl3 (X = SiCl3, trichlorosilyl)", "ωB97M-V": 0.34, "PBE0-D3(BJ)": 0.39, "r²SCAN-D4": 0.32, "B2GP-PLYP-D3(BJ)": 0.44, "CCSD(T)": 0.37}, {"member": "e⁻ + SiFCl2 → SiCl2⁻ + F (X = F)", "ωB97M-V": 3.39, "PBE0-D3(BJ)": 3.33, "r²SCAN-D4": 3.55, "B2GP-PLYP-D3(BJ)": 3.48, "CCSD(T)": 3.46}, {"member": "e⁻ + SiCl3 → SiCl2⁻ + Cl (X = Cl)", "ωB97M-V": 1.63, "PBE0-D3(BJ)": 1.69, "r²SCAN-D4": 1.79, "B2GP-PLYP-D3(BJ)": 1.67, "CCSD(T)": 1.61}, {"member": "e⁻ + SiCl2Br → SiCl2⁻ + Br (X = Br)", "ωB97M-V": 0.86, "PBE0-D3(BJ)": 1.03, "r²SCAN-D4": 1.13, "B2GP-PLYP-D3(BJ)": 1.0, "CCSD(T)": 0.9}, {"member": "e⁻ + SiCl2I → SiCl2⁻ + I (X = I)", "ωB97M-V": 0.1, "PBE0-D3(BJ)": 0.32, "r²SCAN-D4": 0.36, "B2GP-PLYP-D3(BJ)": 0.28, "CCSD(T)": 0.14}, {"member": "e⁻ + SiCl2(NCO) → SiCl2⁻ + NCO (X = NCO, isocyanato)", "ωB97M-V": 1.91, "PBE0-D3(BJ)": 2.0, "r²SCAN-D4": 2.02, "B2GP-PLYP-D3(BJ)": 2.14, "CCSD(T)": 1.97}, {"member": "e⁻ + SiCl2(NH2) → SiCl2⁻ + NH2 (X = NH2, amido)", "ωB97M-V": 1.54, "PBE0-D3(BJ)": 1.53, "r²SCAN-D4": 1.54, "B2GP-PLYP-D3(BJ)": 1.6, "CCSD(T)": 1.56}, {"member": "e⁻ + SiCl2(NHtBu) → SiCl2⁻ + NHtBu (X = NHtBu, tert-butylamido)", "ωB97M-V": 1.34, "PBE0-D3(BJ)": 1.33, "r²SCAN-D4": 1.3, "B2GP-PLYP-D3(BJ)": 1.45, "CCSD(T)": 1.39}, {"member": "e⁻ + SiCl2(NMe2) → SiCl2⁻ + NMe2 (X = NMe2, dimethylamido)", "ωB97M-V": 1.03, "PBE0-D3(BJ)": 1.02, "r²SCAN-D4": 0.99, "B2GP-PLYP-D3(BJ)": 1.17, "CCSD(T)": 1.12}, {"member": "e⁻ + SiCl2(NEtMe) → SiCl2⁻ + NEtMe (X = NEtMe, ethylmethylamido)", "ωB97M-V": 1.02, "PBE0-D3(BJ)": 1.0, "r²SCAN-D4": 0.97, "B2GP-PLYP-D3(BJ)": 1.15, "CCSD(T)": 1.12}, {"member": "e⁻ + SiCl2(NEt2) → SiCl2⁻ + NEt2 (X = NEt2, diethylamido)", "ωB97M-V": 1.02, "PBE0-D3(BJ)": 1.0, "r²SCAN-D4": 0.96, "B2GP-PLYP-D3(BJ)": 1.17, "CCSD(T)": 1.12}, {"member": "e⁻ + SiCl2(NiPr2) → SiCl2⁻ + NiPr2 (X = NiPr2, diisopropylamido)", "ωB97M-V": 0.96, "PBE0-D3(BJ)": 0.95, "r²SCAN-D4": 0.88, "B2GP-PLYP-D3(BJ)": 1.1}, {"member": "e⁻ + SiCl2(OH) → SiCl2⁻ + OH (X = OH, hydroxo)", "ωB97M-V": 2.32, "PBE0-D3(BJ)": 2.29, "r²SCAN-D4": 2.4, "B2GP-PLYP-D3(BJ)": 2.41, "CCSD(T)": 2.38}, {"member": "e⁻ + SiCl2(OMe) → SiCl2⁻ + OCH3 (X = OMe, methoxo)", "ωB97M-V": 1.77, "PBE0-D3(BJ)": 1.7, "r²SCAN-D4": 1.77, "B2GP-PLYP-D3(BJ)": 1.93, "CCSD(T)": 1.9}, {"member": "e⁻ + SiCl2(OEt) → SiCl2⁻ + OEt (X = OEt, ethoxo)", "note": "OEt keeps 1 imaginary mode, of up to 64i cm⁻¹, which pushing the atoms that way didn't remove.", "ωB97M-V": 1.76, "PBE0-D3(BJ)": 1.69, "r²SCAN-D4": 1.76, "B2GP-PLYP-D3(BJ)": 1.94, "CCSD(T)": 1.9}, {"member": "e⁻ + SiCl2(OiPr) → SiCl2⁻ + OiPr (X = OiPr, isopropoxo)", "ωB97M-V": 1.87, "PBE0-D3(BJ)": 1.81, "r²SCAN-D4": 1.88, "B2GP-PLYP-D3(BJ)": 2.05, "CCSD(T)": 2.01}, {"member": "e⁻ + SiCl2(OtBu) → SiCl2⁻ + OtBu (X = OtBu, tert-butoxo)", "ωB97M-V": 1.88, "PBE0-D3(BJ)": 1.83, "r²SCAN-D4": 1.88, "B2GP-PLYP-D3(BJ)": 2.06, "CCSD(T)": 2.01}, {"member": "e⁻ + SiCl2(OSiH3) → SiCl2⁻ + SiH3O (X = OSiH3, siloxo)", "ωB97M-V": 2.53, "PBE0-D3(BJ)": 2.49, "r²SCAN-D4": 2.54, "B2GP-PLYP-D3(BJ)": 2.75, "CCSD(T)": 2.68}, {"member": "e⁻ + SiCl2(OSiMe3) → SiCl2⁻ + OSiMe3 (X = OSiMe3, trimethylsiloxo)", "ωB97M-V": 2.64, "PBE0-D3(BJ)": 2.6, "r²SCAN-D4": 2.63, "B2GP-PLYP-D3(BJ)": 2.85, "CCSD(T)": 2.78}, {"member": "e⁻ + SiCl2(SH) → SiCl2⁻ + SH (X = SH, sulfanyl)", "ωB97M-V": 0.79, "PBE0-D3(BJ)": 0.89, "r²SCAN-D4": 0.92, "B2GP-PLYP-D3(BJ)": 0.86, "CCSD(T)": 0.8}, {"member": "e⁻ + SiCl2(SMe) → SiCl2⁻ + SMe (X = SMe, methanethiolato)", "ωB97M-V": 0.69, "PBE0-D3(BJ)": 0.78, "r²SCAN-D4": 0.8, "B2GP-PLYP-D3(BJ)": 0.79, "CCSD(T)": 0.72}], "agreement": {"margin": 0.05, "all methods": {"on_each_member's_sign": {"agree": 34, "disagree": 0, "too_close_to_tell": 1}, "on_each_pair's_order": {"agree": 536, "disagree": 6, "too_close_to_tell": 53}}, "PBE0-D3(BJ) against ωB97M-V": {"on_each_member's_sign": {"agree": 34, "disagree": 0, "too_close_to_tell": 1}, "on_each_pair's_order": {"agree": 555, "disagree": 1, "too_close_to_tell": 39}, "mean_difference": 0.0154, "mean_absolute_difference_as_percent_of_the_mean_size": 4.5, "mean_absolute_difference_in_changes_between_members_as_percent_of_their_mean_size": 8.8}, "r²SCAN-D4 against ωB97M-V": {"on_each_member's_sign": {"agree": 34, "disagree": 0, "too_close_to_tell": 1}, "on_each_pair's_order": {"agree": 552, "disagree": 5, "too_close_to_tell": 38}, "mean_difference": 0.0129, "mean_absolute_difference_as_percent_of_the_mean_size": 5.9, "mean_absolute_difference_in_changes_between_members_as_percent_of_their_mean_size": 12.0}, "B2GP-PLYP-D3(BJ) against ωB97M-V": {"on_each_member's_sign": {"agree": 34, "disagree": 0, "too_close_to_tell": 1}, "on_each_pair's_order": {"agree": 563, "disagree": 0, "too_close_to_tell": 32}, "mean_difference": 0.114, "mean_absolute_difference_as_percent_of_the_mean_size": 9.9, "mean_absolute_difference_in_changes_between_members_as_percent_of_their_mean_size": 7.9}, "CCSD(T) against ωB97M-V": {"on_each_member's_sign": {"agree": 33, "disagree": 0, "too_close_to_tell": 1}, "on_each_pair's_order": {"agree": 527, "disagree": 0, "too_close_to_tell": 34}, "mean_difference": 0.0606, "mean_absolute_difference_as_percent_of_the_mean_size": 5.4, "mean_absolute_difference_in_changes_between_members_as_percent_of_their_mean_size": 6.5}}}]}